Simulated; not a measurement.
{"formula": "Ba4GdPt3O12", "space_group": "C2/m", "property": "relaxed structure and formation energy", "method": {"name": "r²SCAN", "program": "our DFT code", "known_error": "On oxides and halides in our tests, it missed measured formation enthalpies by 0.07 eV per atom and volumes by 1% on average. Its competing phases and elements may have used any of our builds. Put on one zero, their energies agreed within 0.13 meV per atom in nine of ten, but about one magnetic run in fifty ended in another state."}, "notes": ["A learned potential took the relaxation's first steps, and DFT finished it. No distortion of lower symmetry was looked for, except any that an order of spins or orbitals brings, so the crystal may be unstable against one.", "The values with spin–orbit coupling rest on a further run, with no atom moved and the spins started along c. All the others leave it out. In our tests on six compounds, our DFT code and VASP differed by 0.01 eV per atom on average in the coupling's effect on the formation energy.", "The hull is built from a list of measured and predicted phases of these elements, in the same method. Most of those were relaxed by a learned potential and then loosely by DFT, which in a few left the potential's cell as it was.", "In our tests the cohesive energies of 22 transition metals missed by 0.4 eV per atom on average, and a compound carries its elements' errors in proportion.", "The states at the Fermi level are averaged over about 0.1 eV.", "A label such as Ba1 counts that element's sites, in the structure's order.", "The formation energy is relative to bcc Ba, ferromagnetic hcp Gd, fcc Pt and O₂ molecules.", "Our list of phases has no other structure of this formula, so none was compared.", "Without a U, r²SCAN can turn an insulating oxide or halide with moments into a metal.", "r²SCAN can choose the wrong magnetic order in a metal."], "caution": "Some of these results are doubtful; see the notes after them.", "structure": {"cell": {"a": 10.203, "b": 5.863, "c": 11.129, "beta": 113.54}, "sites": [["Ba", "4i", 0.1313, 0, 0.3737], ["Ba", "4i", 0.2739, 0, 0.8618], ["Gd", "2a", 0, 0, 0], ["Pt", "2d", 0, 0.5, 0.5], ["Pt", "4i", 0.4334, 0, 0.235], ["O", "4i", 0.2396, 0, 0.095], ["O", "4i", 0.376, 0, 0.6038], ["O", "8j", 0.0066, 0.2593, 0.8561], ["O", "8j", 0.1119, 0.2778, 0.6451]], "relaxed_in": "r²SCAN", "before_relaxation": {"source": "a guess, made by putting other elements into another crystal's structure, and relaxing or resizing it with learned potentials", "space_group": "C2/m", "cell": {"a": 10.214, "b": 5.863, "c": 11.121, "beta": 113.85}, "sites": [["Ba", "4i", 0.1308, 0, 0.3734], ["Ba", "4i", 0.2746, 0, 0.8639], ["Gd", "2a", 0, 0, 0], ["Pt", "2d", 0, 0.5, 0.5], ["Pt", "4i", 0.4335, 0, 0.2351], ["O", "4i", 0.2385, 0, 0.0954], ["O", "4i", 0.3741, 0, 0.6022], ["O", "8j", 0.0073, 0.2601, 0.8573], ["O", "8j", 0.1127, 0.277, 0.6452]]}}, "values": {"formation_energy_eV_per_atom": -2.093, "energy_above_hull_meV_per_atom": 7, "cohesive_energy_eV_per_atom": 5.26, "band_gap_eV": 0.0, "states_at_fermi_level_per_eV_per_atom": 0.38, "unenhanced_sommerfeld_coefficient_mJ_per_K2_per_mol_of_atoms": 0.9, "density_g_per_cm3": 8.07, "volume_Å3_per_atom": 15.26, "magnetic_order": "ferromagnetic", "kind_of_order_is_decided_in_this_method": true, "net_moment_μB_per_formula_unit": 6.01, "formation_energy_with_spin_orbit_eV_per_atom": -2.115, "band_gap_with_spin_orbit_eV": 0.0, "states_at_fermi_level_with_spin_orbit_per_eV_per_atom": 0.42, "dimensions_of_bonding": 3, "is_polar": false, "nearest_neighbours_Å": {"Pt–O": 1.97, "Gd–O": 2.23, "Ba–O": 2.75}, "neighbours": {"Ba1": "11 O (9 at 2.77 to 3.01 and 2 at 3.51 Å) and 3 Pt (1 at 3.45 and 2 at 3.54 Å) [1 more O at 3.69 Å]", "Ba2": "12 O at 2.75 to 3.42 Å [distorted BaO₁₂ cuboctahedron]", "Gd": "6 O (4 at 2.23 and 2 at 2.24 Å) [GdO₆ octahedron, angles 86 to 94°]", "Pt1 and Pt2": "6 O at 1.97 to 2.05 Å [PtO₆ octahedron, angles 79 to 100°]", "O1": "1 Pt at 1.97 Å, 1 Gd at 2.24 Å and 3 Ba (1 at 2.75 and 2 at 2.98 Å)", "O2 and O4": "2 Pt at 2.03 to 2.05 Å (85° apart) and 4 Ba (3 at 2.77 to 3.01 and 1 at 3.42 to 3.51 Å)", "O3": "1 Pt at 1.97 Å, 1 Gd at 2.23 Å and 4 Ba at 2.78 to 3.35 Å"}, "shortest_distances_of_other_pairs_Å": {"Pt–Pt": 2.75, "Ba–Gd": 3.67, "Ba–Ba": 3.91}, "lowest_mixture_of_other_formulas": [{"formula": "BaPtO3", "space_group": "P6_3cm", "share_of_atoms": 0.5, "formation_energy_eV_per_atom": -1.738, "structure_is_by_analogy": true}, {"formula": "Ba2GdPtO6", "space_group": "Fm-3m", "share_of_atoms": 0.5, "formation_energy_eV_per_atom": -2.464, "structure_is_by_analogy": true}], "energy_above_that_mixture_meV_per_atom": 7}, "notes_on_the_results": {"notes": ["Through its 11 O, Ba1 shares faces with 7 Ba and 5 Pt, edges with 1 Gd and 1 Pt, and corners with 8 Ba and 3 Pt. Through its 12 O, Ba2 shares faces with 7 Ba, 3 Gd and 4 Pt, and corners with 8 Ba and 3 Pt. Through its 6 O, Gd shares faces with 6 Ba, edges with 2 Ba, and corners with 6 Pt. Through its 6 O, Pt1 shares faces with 6 Ba and 2 Pt, and corners with 6 Ba. Through its 6 O, Pt2 shares faces with 6 Ba and 1 Pt, an edge with 1 Ba, and corners with 3 Ba and 3 Gd.", "The relaxed crystal is itself among the listed phases, one built by analogy with a form of Ba₄NdIr₃O₁₂.", "Its Fermi level lies about 0.2 eV below a gap of about 2.3 eV, with 1 hole between them for every 20 atoms. A functional without exact exchange, or a high symmetry, can spread out a carrier that the real crystal traps."]}, "run_times": {"relaxation_and_ground_state": ["The learned potential PET-OMat, first guess at the structure, which DFT may not use (20 atoms): 8 s on 4 vCPUs (AMD EPYC).", "Our DFT code, r²SCAN single point (20 atoms, 32 k-points, spin-polarised): 35 s on 4 vCPUs (Intel Xeon).", "Our DFT code, r²SCAN single point, 17 runs (spin-polarised): from 12 s (20 atoms, 108 k-points, light settings) to 12 min (80 atoms, 144 k-points) on 16 vCPUs, summing to 22 min.", "Our DFT code, r²SCAN relaxation, 2 runs (spin-polarised): 42 s (20 atoms, 147 k-points, 6 steps) and 12 min (80 atoms, 144 k-points, 4 steps) on 16 vCPUs (AMD EPYC).", "Our DFT code, r²SCAN single point with band energies, 3 runs (20 atoms, 576 k-points, spin-polarised): from 53 s (bands at 39 k-points) to 60 s (bands at 15 k-points) on 16 vCPUs (AMD EPYC), summing to 2.8 min.", "Our DFT code, r²SCAN single point with density of states (20 atoms, 64 k-points, 512-point k-mesh for the density of states, spin-polarised): 30 s on 16 vCPUs (AMD EPYC).", "Our DFT code, r²SCAN+SOC single point with density of states (20 atoms, 64 k-points, 512-point k-mesh for the density of states): 1.8 min on 16 vCPUs (AMD EPYC).", "Together these used 11 vCPU-hours."]}}